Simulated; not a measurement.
{"material": "Pm-3m YPt₃(100) on R3m KNO₃(11-20)", "family": "metals on semiconductors and insulators", "design": {"substrate": "KNO3", "film": "YPt3", "fit": 1}, "method": "One abrupt interface between two stoichiometric slabs in vacuum, at 0 K, with the film strained to the substrate. Indices are on the axes of each space group's standard setting. Each crystal was relaxed beforehand in r²SCAN+rVV10 in VASP. The learned potential PET-MAD ranked its faces and endings, and with D3 chose the arrangement, and but for magnetic metals and some other magnets set the film's thinning and inner displacements and each slab's far face, which DFT holds as they are. r²SCAN+rVV10 in our DFT code (PAW, 480 eV, dipole correction) relaxed up to 6 Å on each side of the interface, and the same atoms of each slab alone, for up to three pairs of endings. The values are those of the pair with the highest work of separation less the cost of its two cuts, which is the potential's less what the bare slabs gain in DFT. Band edges are those of the unstrained bulk crystals in HSE06, plus any spin–orbit shift from r²SCAN in VASP, lined up by the atoms' potentials in each slab's middle, and followed to the interface along any field there.", "check_against_measurements": {"summary": "The barriers were compared with published measurements on 249 pairs, whatever face was measured and with a pair's two barriers related by its measured gap, and were 0.45 eV off for electrons and 0.53 for holes (root mean square), with the largest misses on wide gaps. Their differences between two substrates under one metal beat predicting none, though for electrons only narrowly without the gaps of over 5 eV, but those between two metals on one substrate didn't: they were 0.44 eV off against 0.38, though 70% of those measured at 0.2 eV or more had the right sign. The works were compared with those of 62 pairs, mostly from liquid drops on ceramics or glass and then raised by 28% (the median by which the solid metals' calculated surface energies exceed their liquids' measured surface tensions), and were 0.76 J/m² too high on average, most of all on nitrides, SiC and diamond, and their differences were worse than predicting none (1.04 against 0.54 J/m²). The dipole is unchecked. Where two metals' barriers were calculated to differ by 0.65 eV or more, the measured difference was typically a third of that, so a ranking of metals is the calculation's, and may not hold in real contacts. The 25 electron barriers that were calculated at 0.6 eV or less, with 1.5 eV or more for holes, were 0.5 eV too low on average. About a fifth of the library was added after this comparison: most of its magnets, ordered alloys and semimetals, every crystal of over 24 atoms, and those with Pr, Nd or a noble gas. Eleven electron barriers with those metals, seven of them Cr's, were then 0.77 eV off, or 0.43 without Cr on BN, which was 2.2 eV too low. Three more were stopped unfinished.", "properties": {"electron barrier": {"bar": "missed, with an error in a change of substrate of 0.63 eV, against a bar of 0.40 and 1.31 for predicting no change", "least_change_taken_as_resolved": "0.65 eV"}, "hole barrier": {"bar": "missed, with an error in a change of substrate of 0.80 eV, against a bar of 0.40 and 1.71 for predicting no change", "least_change_taken_as_resolved": "0.8 eV"}}, "failed": {"a barrier's change between two metals on one substrate": "an error of 0.44 eV, against a bar of 0.40 and 0.38 for predicting no change", "work of separation": "an error in a change of 1.04 J/m², against a bar of 0.45 and 0.54 for predicting no change"}}, "known_limit": "Against measurements of liquid metals on crystals with a gap, this method's works of separation did worse than predicting no change. They are those of ideal, clean faces, and can be many times the measured ones, above all on diamond, SiC and nitrides.", "warnings": ["Nothing tests how far the two crystals would react in time, or whether this interface could be grown. Other faces, endings or oxygen contents can give very different values."], "caution": "Some of these results are doubtful; see the notes after them.", "substrate": {"formula": "KNO3", "space_group": "R3m", "lattice_lengths_A": [5.436, 5.436, 8.236], "face": "(11-20)", "cells_in_the_ending": 1, "outer_planes_before_relaxing": "O, KNO at 1.1 Å, O at 2.2 Å, O at 2.7 Å", "on_the_relaxed_bare_face": "each element's outermost atom lies at a depth of 0.0 Å for O, 0.8 Å for K and 0.9 Å for N", "hse06_gap_eV": 5.05, "r2scan_rvv10_gap_without_spin_orbit_coupling_eV": 3.55, "spin_orbit_coupling_included": false, "bare_ionisation_energy_eV": 7.62, "bare_electron_affinity_eV": 2.57}, "film": {"formula": "YPt3", "space_group": "Pm-3m", "lattice_lengths_A": [4.088, 4.088, 4.088], "face": "(100)", "cells_in_the_ending": 1, "outer_planes_before_relaxing": "YPt, Pt₂ at 2.0 Å", "on_the_relaxed_bare_face": "each element's outermost atom lies at a depth of 0.0 Å for Y and 0.3 Å for Pt", "note": "The lattice lengths are the unstrained crystal's, and the bare levels the strained film's.", "bare_work_function_eV": 3.91}, "fit": "6 cells of YPt₃(100) on 4 of KNO₃(11-20), with [01-2] along [1-100], in 103.4 Å² and 212 atoms; the film is strained by +4.8% and −1.6% in the plane and −1.5% along its normal", "values": {"electron_barrier_eV": 0.57, "hole_barrier_eV": 4.48, "work_of_separation_J_per_m2": 0.68, "shortest_distance_across_A": 2.35, "interface_dipole_eV": 0.77}, "standard_errors": {"electron_barrier_eV": 0.2, "hole_barrier_eV": 0.2, "interface_dipole_eV": 0.2}, "definitions": {"electron_barrier_eV": "The substrate's conduction edge less the Fermi level.", "hole_barrier_eV": "The Fermi level less the substrate's valence edge.", "work_of_separation_J_per_m2": "The energy to part the interface into two relaxed slabs, with the film still strained.", "shortest_distance_across_A": "The shortest distance between an atom of the substrate and one of the film.", "interface_dipole_eV": "How far joining raises the film's levels against the substrate's, from where a common vacuum level puts them.", "standard_errors": "Rough allowances for tied endings, a field in a slab, charge in r²SCAN's bands or a semimetal's gap on the k-mesh. They aren't statistical, and leave out the method's own error."}, "search": ["the learned potential PET-MAD, with D3's dispersion, relaxed 32 placings of 2 pairs of endings, and has a work of separation of 0.92 J/m² for this one", "KNO₃ ends, before relaxing and in one cell of its face, in O, KNO at 1.1 Å, O at 2.2 Å, O at 2.7 Å", "YPt₃ ends, before relaxing and in one cell of its face, in YPt, Pt₂ at 2.0 Å"], "other_endings": ["in the same DFT with YPt₃ ending in Pt₂, YPt at 2.0 Å, which ranks 0.25 J/m² behind: electron barrier 1.36 eV, hole barrier 3.69 eV, dipole +1.41 eV and work of separation 0.43 J/m², with a bare work function of 5.34 eV for YPt₃ and Pt–O nearest across (its joined cell's furthest atom, of O, moved 1.26 Å; less sure, for a rearranged joined cell)"], "bonding": "shortest distance across 2.35 Å (Y–O, the film's atom first); contacts within 1.17 times their covalent radii and 0.7 Å of both atoms' shortest: Y–O 5.8 per nm² at 2.35–2.57 Å, Y–N 1.0 per nm² at 2.93 Å, Pt–K 2.9 per nm² at 3.47–3.71 Å, Y–K 1.0 per nm² at 3.90 Å", "structure": {"cell_A": [[-7.087, 6.199, 0.0], [-9.592, -6.199, 0.0], [0.0, 0.0, 44.8]], "symbols": "O K N O O O K N O O O K N O O O K N O O O K N O O O K N O O O K N O O O K N O O O K N O O O K N O O O K N O O O K N O O O K N O O O K N O O O K N O O O K N O O O K N O O O K N O O O K N O O O K N O O O K N O O O K N O O O K N O O O K N O O O K N O O O K N O O O K N O O O K N O O Pt Pt Y Pt Pt Pt Y Pt Pt Pt Y Pt Pt Pt Y Pt Pt Pt Y Pt Pt Pt Y Pt Pt Pt Y Pt Pt Pt Y Pt Pt Pt Y Pt Pt Pt Y Pt Pt Pt Y Pt Pt Pt Y Pt Pt Pt Y Pt Pt Pt Y Pt Pt Pt Y Pt Pt Pt Y Pt Pt Pt Y Pt Pt Pt Y Pt", "substrate_atoms": 140, "positions_from_the_learned_potential_A": [[-9.23, 4.58, 7.09], [-0.05, 0.01, 7.95], [-9.25, 3.73, 8.01], [-8.55, 2.7, 7.94], [-9.95, 3.95, 9.03], [-10.56, 0.82, 9.6], [-7.77, 3.03, 10.68], [-10.09, 0.39, 10.67], [-0.79, -0.42, 10.66], [-10.55, 0.8, 11.76], [-9.92, 3.92, 12.34], [-7.15, 6.13, 13.43], [-9.45, 3.5, 13.43], [-8.49, 2.68, 13.43], [-9.92, 3.92, 14.52], [-10.54, 0.82, 15.06], [-7.77, 3.03, 16.15], [-10.08, 0.4, 16.15], [-0.78, -0.42, 16.15], [-10.54, 0.82, 17.24], [-9.92, 3.92, 17.77], [-7.15, 6.13, 18.87], [-9.45, 3.5, 18.87], [-8.49, 2.68, 18.87], [-9.92, 3.92, 19.96], [-10.48, 0.79, 20.64], [-7.74, 3.07, 21.57], [-10.02, 0.41, 21.73], [-0.79, -0.41, 21.86], [-10.42, 0.97, 22.8], [-9.68, 3.84, 23.5], [-9.49, -6.03, 24.39], [-9.69, 3.37, 24.64], [-8.76, 2.62, 25.07], [-10.61, 3.67, 25.45], [-14.65, -1.62, 7.09], [-12.56, 0.01, 7.95], [-5.08, 3.73, 8.01], [-4.38, 2.7, 7.94], [-5.78, 3.95, 9.03], [-6.39, 0.82, 9.6], [-3.6, 3.03, 10.68], [-5.92, 0.39, 10.67], [-13.3, -0.42, 10.66], [-6.38, 0.8, 11.76], [-5.75, 3.92, 12.34], [-12.57, -0.07, 13.43], [-5.28, 3.5, 13.43], [-4.32, 2.68, 13.43], [-5.75, 3.92, 14.52], [-6.37, 0.82, 15.06], [-3.6, 3.03, 16.15], [-5.91, 0.4, 16.15], [-13.29, -0.42, 16.15], [-6.37, 0.82, 17.24], [-5.75, 3.92, 17.77], [-12.57, -0.07, 18.87], [-5.28, 3.5, 18.87], [-4.32, 2.68, 18.87], [-5.75, 3.92, 19.96], [-6.36, 0.8, 20.6], [-3.6, 3.06, 21.52], [-5.9, 0.41, 21.69], [-13.27, -0.41, 21.68], [-6.31, 0.89, 22.78], [-5.55, 3.8, 23.61], [-12.48, 0.05, 24.27], [-5.29, 3.68, 24.81], [-5.32, 2.56, 25.38], [-14.57, -1.48, 25.49], [-10.48, -1.62, 7.09], [-8.39, 0.01, 7.95], [-10.5, -2.46, 8.01], [-9.81, -3.5, 7.94], [-11.2, -2.25, 9.03], [-2.22, 0.82, 9.6], [-9.02, -3.17, 10.68], [-1.75, 0.39, 10.67], [-9.13, -0.42, 10.66], [-2.21, 0.8, 11.76], [-11.17, -2.28, 12.34], [-8.4, -0.07, 13.43], [-10.7, -2.7, 13.43], [-9.75, -3.52, 13.43], [-11.17, -2.28, 14.52], [-2.2, 0.82, 15.06], [-9.03, -3.17, 16.15], [-1.74, 0.4, 16.15], [-9.12, -0.42, 16.15], [-2.2, 0.82, 17.24], [-11.17, -2.28, 17.77], [-8.4, -0.07, 18.87], [-10.7, -2.7, 18.87], [-9.75, -3.52, 18.87], [-11.17, -2.28, 19.96], [-2.21, 0.82, 20.76], [-9.02, -3.18, 21.47], [-1.76, 0.39, 21.84], [-9.15, -0.48, 21.8], [-2.25, 0.79, 22.93], [-11.35, -2.33, 23.41], [-8.28, 0.06, 24.4], [-10.48, -2.44, 24.29], [-9.61, -3.32, 24.27], [-10.46, -1.55, 25.22], [-6.31, -1.62, 7.09], [-4.22, 0.01, 7.95], [-6.33, -2.46, 8.01], [-5.64, -3.5, 7.94], [-7.03, -2.25, 9.03], [-14.73, 0.82, 9.6], [-11.94, 3.03, 10.68], [-14.26, 0.39, 10.67], [-4.96, -0.42, 10.66], [-14.72, 0.8, 11.76], [-7.0, -2.28, 12.34], [-4.23, -0.07, 13.43], [-6.53, -2.7, 13.43], [-5.58, -3.52, 13.43], [-7.0, -2.28, 14.52], [-14.71, 0.82, 15.06], [-11.94, 3.03, 16.15], [-14.25, 0.4, 16.15], [-4.95, -0.42, 16.15], [-14.71, 0.82, 17.24], [-7.0, -2.28, 17.77], [-4.23, -0.07, 18.87], [-6.53, -2.7, 18.87], [-5.58, -3.52, 18.87], [-7.0, -2.28, 19.96], [-14.7, 0.79, 20.55], [-11.91, 3.04, 21.47], [-14.24, 0.39, 21.64], [-4.97, -0.44, 21.71], [-14.73, 0.83, 22.71], [-7.05, -2.15, 23.13], [-4.33, -0.13, 24.38], [-6.47, -2.59, 24.13], [-5.77, -3.61, 24.08], [-6.57, -1.93, 25.23], [-16.37, 0.13, 37.71], [-5.21, 3.76, 37.7], [-14.38, -0.38, 35.8], [-7.19, 4.27, 35.78], [-16.37, 0.13, 33.78], [-5.21, 3.75, 33.78], [-14.38, -0.38, 31.79], [-7.2, 4.27, 31.81], [-16.34, 0.13, 29.79], [-5.23, 3.77, 29.76], [-14.39, -0.44, 27.62], [-7.27, 4.32, 27.98], [-3.65, 1.17, 37.71], [-9.18, 4.79, 37.7], [-1.67, 0.65, 35.8], [-4.07, -0.9, 35.78], [-3.65, 1.17, 33.78], [-9.17, 4.79, 33.78], [-1.67, 0.64, 31.79], [-4.07, -0.89, 31.8], [-3.68, 1.18, 29.8], [-9.22, 4.77, 29.78], [-1.68, 0.68, 27.78], [-4.11, -0.79, 27.95], [-7.61, 2.2, 37.71], [-6.05, -0.38, 37.7], [-5.63, 1.69, 35.8], [-8.03, 0.14, 35.78], [-7.61, 2.2, 33.78], [-6.05, -0.38, 33.78], [-5.65, 1.7, 31.79], [-8.02, 0.14, 31.79], [-7.64, 2.23, 29.74], [-6.06, -0.39, 29.77], [-5.63, 1.77, 27.61], [-8.02, 0.16, 27.96], [-11.57, 3.23, 37.71], [-10.01, 0.66, 37.7], [-9.59, 2.72, 35.8], [-11.99, 1.17, 35.78], [-11.57, 3.23, 33.78], [-10.01, 0.65, 33.78], [-9.61, 2.71, 31.78], [-11.98, 1.17, 31.79], [-11.57, 3.24, 29.66], [-10.02, 0.67, 29.74], [-9.59, 2.69, 27.44], [-11.99, 1.13, 27.89], [-8.44, -1.93, 37.71], [-13.97, 1.69, 37.7], [-6.46, -2.45, 35.8], [-8.86, -4.0, 35.78], [-8.44, -1.93, 33.78], [-13.97, 1.69, 33.78], [-6.45, -2.46, 31.77], [-8.85, -4.0, 31.81], [-8.41, -1.96, 29.71], [-13.95, 1.69, 29.75], [-6.47, -2.47, 27.5], [-8.83, -4.06, 27.9], [-12.4, -0.9, 37.71], [-10.85, -3.48, 37.7], [-10.42, -1.41, 35.8], [-12.82, -2.96, 35.78], [-12.4, -0.9, 33.78], [-10.84, -3.48, 33.78], [-10.41, -1.4, 31.77], [-12.82, -2.96, 31.81], [-12.39, -0.87, 29.76], [-10.77, -3.49, 29.8], [-10.39, -1.44, 27.55], [-12.75, -2.97, 28.06]], "relaxed_positions_A": [[-9.23, 4.58, 7.09], [-0.05, 0.01, 7.95], [-9.25, 3.73, 8.01], [-8.55, 2.7, 7.94], [-9.95, 3.95, 9.03], [-10.56, 0.82, 9.6], [-7.77, 3.03, 10.68], [-10.09, 0.39, 10.67], [-0.79, -0.42, 10.66], [-10.55, 0.8, 11.76], [-9.92, 3.92, 12.34], [-7.15, 6.13, 13.43], [-9.45, 3.5, 13.43], [-8.49, 2.68, 13.43], [-9.92, 3.92, 14.52], [-10.54, 0.82, 15.06], [-7.77, 3.03, 16.15], [-10.08, 0.4, 16.15], [-0.78, -0.42, 16.15], [-10.54, 0.82, 17.24], [-9.92, 3.92, 17.77], [-7.15, 6.13, 18.87], [-9.45, 3.5, 18.87], [-8.49, 2.68, 18.87], [-9.92, 3.92, 19.96], [-10.51, 0.81, 20.54], [-7.73, 3.08, 21.72], [-10.03, 0.42, 21.63], [-0.83, -0.39, 21.6], [-10.43, 0.93, 22.71], [-9.77, 3.92, 23.39], [-9.63, -6.26, 24.26], [-9.8, 3.35, 24.51], [-8.8, 2.67, 24.93], [-10.73, 3.58, 25.35], [-14.65, -1.62, 7.09], [-12.56, 0.01, 7.95], [-5.08, 3.73, 8.01], [-4.38, 2.7, 7.94], [-5.78, 3.95, 9.03], [-6.39, 0.82, 9.6], [-3.6, 3.03, 10.68], [-5.92, 0.39, 10.67], [-13.3, -0.42, 10.66], [-6.38, 0.8, 11.76], [-5.75, 3.92, 12.34], [-12.57, -0.07, 13.43], [-5.28, 3.5, 13.43], [-4.32, 2.68, 13.43], [-5.75, 3.92, 14.52], [-6.37, 0.82, 15.06], [-3.6, 3.03, 16.15], [-5.91, 0.4, 16.15], [-13.29, -0.42, 16.15], [-6.37, 0.82, 17.24], [-5.75, 3.92, 17.77], [-12.57, -0.07, 18.87], [-5.28, 3.5, 18.87], [-4.32, 2.68, 18.87], [-5.75, 3.92, 19.96], [-6.39, 0.82, 20.51], [-3.61, 3.08, 21.63], [-5.89, 0.41, 21.59], [-13.26, -0.37, 21.58], [-6.31, 0.87, 22.68], [-5.55, 3.78, 23.49], [-12.49, -0.03, 24.28], [-5.35, 3.65, 24.73], [-5.48, 2.52, 25.3], [-14.64, -1.51, 25.41], [-10.48, -1.62, 7.09], [-8.39, 0.01, 7.95], [-10.5, -2.46, 8.01], [-9.81, -3.5, 7.94], [-11.2, -2.25, 9.03], [-2.22, 0.82, 9.6], [-9.02, -3.17, 10.68], [-1.75, 0.39, 10.67], [-9.13, -0.42, 10.66], [-2.21, 0.8, 11.76], [-11.17, -2.28, 12.34], [-8.4, -0.07, 13.43], [-10.7, -2.7, 13.43], [-9.75, -3.52, 13.43], [-11.17, -2.28, 14.52], [-2.2, 0.82, 15.06], [-9.03, -3.17, 16.15], [-1.74, 0.4, 16.15], [-9.12, -0.42, 16.15], [-2.2, 0.82, 17.24], [-11.17, -2.28, 17.77], [-8.4, -0.07, 18.87], [-10.7, -2.7, 18.87], [-9.75, -3.52, 18.87], [-11.17, -2.28, 19.96], [-2.25, 0.87, 20.54], [-9.03, -3.19, 21.55], [-1.8, 0.41, 21.62], [-9.13, -0.45, 21.65], [-2.28, 0.79, 22.72], [-11.23, -2.34, 23.3], [-8.27, 0.09, 24.42], [-10.4, -2.48, 24.23], [-9.6, -3.44, 24.27], [-10.39, -1.61, 25.16], [-6.31, -1.62, 7.09], [-4.22, 0.01, 7.95], [-6.33, -2.46, 8.01], [-5.64, -3.5, 7.94], [-7.03, -2.25, 9.03], [-14.73, 0.82, 9.6], [-11.94, 3.03, 10.68], [-14.26, 0.39, 10.67], [-4.96, -0.42, 10.66], [-14.72, 0.8, 11.76], [-7.0, -2.28, 12.34], [-4.23, -0.07, 13.43], [-6.53, -2.7, 13.43], [-5.58, -3.52, 13.43], [-7.0, -2.28, 14.52], [-14.71, 0.82, 15.06], [-11.94, 3.03, 16.15], [-14.25, 0.4, 16.15], [-4.95, -0.42, 16.15], [-14.71, 0.82, 17.24], [-7.0, -2.28, 17.77], [-4.23, -0.07, 18.87], [-6.53, -2.7, 18.87], [-5.58, -3.52, 18.87], [-7.0, -2.28, 19.96], [-14.7, 0.82, 20.46], [-11.9, 3.05, 21.56], [-14.26, 0.38, 21.55], [-4.95, -0.41, 21.57], [-14.81, 0.74, 22.62], [-7.01, -2.1, 23.04], [-4.33, -0.12, 24.37], [-6.54, -2.63, 24.08], [-5.95, -3.72, 24.05], [-6.65, -1.99, 25.17], [-16.39, 0.12, 37.57], [-5.24, 3.74, 37.56], [-14.41, -0.39, 35.66], [-7.22, 4.26, 35.63], [-16.39, 0.12, 33.64], [-5.24, 3.74, 33.64], [-14.4, -0.4, 31.66], [-7.23, 4.26, 31.67], [-16.36, 0.1, 29.68], [-5.26, 3.75, 29.63], [-14.42, -0.48, 27.54], [-7.31, 4.32, 27.8], [-3.67, 1.15, 37.57], [-9.2, 4.78, 37.56], [-1.69, 0.64, 35.66], [-4.09, -0.91, 35.63], [-3.67, 1.16, 33.64], [-9.2, 4.77, 33.64], [-1.69, 0.64, 31.65], [-4.09, -0.9, 31.66], [-3.71, 1.18, 29.68], [-9.23, 4.74, 29.67], [-1.7, 0.67, 27.71], [-4.11, -0.81, 27.8], [-7.63, 2.19, 37.57], [-6.07, -0.39, 37.56], [-5.65, 1.67, 35.66], [-8.05, 0.12, 35.63], [-7.63, 2.19, 33.64], [-6.07, -0.39, 33.64], [-5.68, 1.68, 31.64], [-8.05, 0.13, 31.63], [-7.67, 2.24, 29.61], [-6.06, -0.42, 29.65], [-5.67, 1.76, 27.53], [-8.04, 0.14, 27.88], [-11.59, 3.22, 37.57], [-10.04, 0.64, 37.56], [-9.61, 2.71, 35.66], [-12.01, 1.16, 35.63], [-11.59, 3.22, 33.64], [-10.03, 0.64, 33.64], [-9.63, 2.7, 31.65], [-12.01, 1.15, 31.65], [-11.59, 3.22, 29.56], [-10.05, 0.68, 29.63], [-9.64, 2.71, 27.36], [-12.03, 1.1, 27.79], [-8.47, -1.95, 37.57], [-14.0, 1.68, 37.56], [-6.49, -2.46, 35.66], [-8.89, -4.01, 35.63], [-8.47, -1.94, 33.64], [-13.99, 1.67, 33.64], [-6.47, -2.47, 31.63], [-8.88, -4.01, 31.66], [-8.43, -1.98, 29.6], [-13.97, 1.66, 29.65], [-6.47, -2.49, 27.46], [-8.85, -4.08, 27.81], [-12.43, -0.91, 37.57], [-10.87, -3.49, 37.56], [-10.45, -1.43, 35.66], [-12.85, -2.97, 35.63], [-12.43, -0.91, 33.64], [-10.87, -3.49, 33.64], [-10.43, -1.41, 31.64], [-12.84, -2.98, 31.66], [-12.42, -0.92, 29.65], [-10.82, -3.47, 29.69], [-10.41, -1.45, 27.52], [-12.78, -3.0, 27.87]], "largest_force_eV_per_A": 0.168}, "notes_on_the_results": {"warnings": ["The Fermi level has reached r²SCAN's own conduction band, whose carriers hold it back, so the barriers are less sure. The edges are read just behind the relaxed atoms.", "The joined cell has rearranged, moving an atom of O in KNO₃ by 1.5 Å, and another search could end elsewhere.", "The calculated cell of KNO₃ differs in shape from its measured one by over 5%, so the fit and the strains may not be the real crystal's."]}, "run_times": ["structure search with the learned potential PET-MAD and D3 (212 atoms): 754 s on 16 vCPUs (Intel Xeon).", "r²SCAN+rVV10 potentials and edges of a bulk crystal in our DFT code (5 atoms): 4 s on 16 vCPUs (AMD EPYC).", "HSE06 band edges of a bulk crystal in our DFT code (5 atoms): 14 s on 16 vCPUs (AMD EPYC).", "r²SCAN+rVV10 relaxation of a slab in our DFT code, 5 runs (72 to 212 atoms): 43 to 1,315 s each on 16 vCPUs (AMD EPYC).", "r²SCAN+rVV10 single point of a slab in our DFT code, 2 runs (212 atoms): 235 to 793 s each on 60 vCPUs (AMD EPYC, Intel Xeon).", "r²SCAN+rVV10 single point of a slab in our DFT code, 3 runs (72 to 140 atoms): 40 to 144 s each on 16 vCPUs (AMD EPYC)."]}